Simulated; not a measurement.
{"material": "amorphous Si₄₉Al₁₇B₁₇Mg₁₇ oxide", "nominal_atomic_percent": {"Al": 6.39, "B": 6.39, "Mg": 6.39, "O": 62.41, "Si": 18.42}, "how_its_cells_were_made": "The learned potential PET-MAD-S 1.6 cooled 6 melts of about 99 atoms (starting temperature 3900 to 4300 K) at 110 to 120 K/ps, with its pressure corrected to DFT's, to 45% of their starting temperature, and then to 300 K in a few ps. VASP, in r²SCAN+rVV10 without spin, then relaxed each glass's atoms and volume at 0 K. Springs kept the hot anions from pairing. So fast a quench leaves more disorder than a real glass has, and the composition may really crystallise or unmix.", "cell": "Number 3 of 6. One cell's values scatter about the glass's.", "atoms_in_the_cell": {"Al": 7, "B": 7, "Mg": 6, "O": 63, "Si": 18}, "structure": {"method": "A learned potential's quench, last relaxed in r²SCAN+rVV10 by our DFT code.", "cubic_cell_side_angstrom": 10.879, "positions_angstrom": {"Al": [[8.54, 4.6, 5.09], [0.67, 2.68, 9.82], [10.84, 10.51, 4.75], [1.76, 1.84, 2.12], [8.36, 10.2, 10.25], [5.76, 10.61, 6.06], [0.35, 7.11, 1.34]], "B": [[2.96, 3.53, 0.16], [0.32, 3.22, 4.33], [4.16, 7.33, 3.17], [6.0, 3.39, 4.37], [2.0, 2.18, 5.57], [9.42, 1.12, 5.97], [8.15, 9.23, 4.91]], "Mg": [[6.6, 1.98, 0.68], [0.95, 8.09, 9.5], [9.78, 8.34, 3.36], [9.0, 2.43, 3.33], [2.26, 4.85, 8.97], [2.95, 10.61, 4.83]], "O": [[9.28, 4.49, 2.17], [3.36, 4.9, 10.81], [5.47, 3.16, 10.61], [9.21, 6.01, 8.47], [1.2, 0.53, 1.13], [5.44, 0.65, 1.88], [8.69, 0.28, 8.68], [3.0, 7.44, 0.02], [7.79, 8.7, 9.63], [5.38, 7.64, 9.8], [6.3, 0.89, 7.22], [3.94, 7.48, 6.83], [1.85, 6.64, 8.23], [4.01, 10.08, 6.4], [8.61, 1.94, 6.68], [1.38, 3.34, 5.2], [10.28, 0.24, 6.63], [7.13, 6.4, 2.21], [5.09, 0.32, 4.5], [7.01, 7.09, 7.66], [1.83, 6.71, 5.49], [7.81, 8.58, 3.67], [9.96, 3.65, 4.7], [1.56, 5.86, 1.54], [6.34, 8.91, 1.63], [0.33, 4.3, 9.07], [9.51, 0.99, 4.63], [4.94, 3.33, 7.99], [0.58, 7.44, 3.26], [10.86, 9.54, 8.72], [7.35, 3.52, 4.24], [0.22, 1.38, 8.83], [0.71, 8.77, 0.76], [9.61, 10.45, 0.49], [10.65, 10.12, 2.91], [6.84, 0.06, 10.85], [0.01, 6.57, 10.42], [8.79, 6.05, 4.16], [3.26, 9.01, 8.88], [3.09, 1.06, 3.15], [4.37, 9.76, 0.23], [7.21, 9.76, 5.66], [4.11, 6.41, 2.16], [9.03, 4.53, 10.53], [5.26, 3.91, 5.42], [1.38, 9.34, 4.97], [1.49, 0.95, 5.3], [2.83, 3.01, 1.37], [5.7, 9.23, 7.9], [7.33, 2.48, 8.99], [3.12, 8.08, 3.62], [7.87, 4.79, 6.63], [2.42, 3.01, 9.87], [0.43, 2.54, 3.14], [9.5, 9.22, 5.09], [5.37, 7.64, 3.73], [10.82, 2.88, 0.51], [8.35, 2.37, 1.37], [6.72, 4.98, 9.01], [3.24, 2.34, 6.21], [5.33, 2.7, 3.36], [9.51, 7.1, 1.8], [3.22, 4.91, 6.98]], "Si": [[8.68, 5.95, 2.55], [6.05, 3.52, 9.19], [4.69, 1.23, 3.24], [10.11, 5.38, 9.64], [6.66, 7.84, 2.8], [9.38, 3.51, 0.85], [10.39, 0.08, 8.28], [1.66, 7.86, 4.34], [4.04, 8.45, 10.21], [4.14, 8.93, 7.5], [2.65, 6.47, 6.85], [3.01, 6.1, 0.99], [5.75, 10.22, 0.93], [7.65, 1.38, 7.87], [6.58, 8.15, 8.78], [4.19, 3.6, 6.6], [7.72, 5.66, 7.93], [0.13, 10.22, 1.3]]}}, "density": {"method": "The volume that VASP's r²SCAN+rVV10 gave after the learned potential's quench.", "known_error": "It was 4% from the measured density (root mean square) in 45 oxide glasses and dense films.", "g_per_cm3": 2.48}, "thermal_conductivity": {"method": "Calculated by the harmonic theory of Allen and Feldman, in r²SCAN+rVV10 without spin, by our plane-wave PAW DFT code. That relaxed the cell's atoms again at its volume, to 0.003 eV/Å, and found its force constants by perturbation theory, at 500 eV and Γ. They were interpolated to 4×4×4 wavevectors, with the long-ranged forces of the Born charges. A mode's diffusivity sums its couplings to the others by the heat flux, and we gave that sum's delta function a Gaussian's standard deviation of 1.5 meV, which is four spacings of the lower half of the modes. The modes have Bose–Einstein statistics, and the structure is frozen at every temperature. Anharmonicity, the long free paths of sound waves, any electrons' heat and a film's interfaces are left out.", "known_error": "It usually reads low, and it failed its check on films. For about 55 bulk oxide glasses at room temperature, it gave a median 0.8 of the measured value, and 0.65 to 1.1 for eight in ten. About a quarter of those were measured as diffusivities, which we multiplied by our own heat capacities. For 19 oxide and nitride films the median was 0.8 too, but that range was 0.5 to 1.6, and it predicted the changes between one laboratory's films no better than assuming none. In–Zn and In–Ga–Zn oxides read 0.45 to 0.75, and no oxide of Hf or Zr could be checked. Other temperatures are nearly unchecked, and the cold values can be much lower still, as Si₃N₄'s was at 100 K.", "at_300_k_w_per_m_k": 0.918, "along_x_y_and_z_at_300_k_w_per_m_k": [1.02, 0.864, 0.866], "by_temperature_w_per_m_k": {"100 K": 0.444, "150 K": 0.629, "200 K": 0.758, "250 K": 0.85, "300 K": 0.918, "400 K": 1.01, "500 K": 1.07, "600 K": 1.1}}, "dielectric_response": {"method": "Perturbation theory in r²SCAN+rVV10 by our DFT code, on a shifted 2×2×2 mesh, with the ions' part from the harmonic modes at Γ. One soft mode can dominate that part in a cell.", "known_error": "These weren't themselves checked against measurements. In 356 oxide cells both constants were a median 2% above those of a method in VASP, whose static constant erred by about 25% against measured oxides. That one was 1.6 to 1.8 times too high for five of nine films with much La or Zr, and only 0.4 to 0.6 of the four highest measured constants, those of Nb₂O₅, SrTa₂O₆, LaLuO₃ and a bismuth borate.", "electronic_dielectric_constant": 2.36, "static_dielectric_constant": 5.79, "mean_born_charges_e": {"Al": 2.83, "B": 2.16, "Mg": 2.01, "O": -1.64, "Si": 3.14}}, "run_times": ["r²SCAN+rVV10 relaxation, perturbation theory with a field and Allen–Feldman sums in our DFT code (101 atoms): 359 s on 16 vCPUs (AMD EPYC)."]}